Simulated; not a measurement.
{"material": "Im-3m W(111) on P6₃/mmc Cd(0001)", "family": "joints between two conductors", "design": {"substrate": "Cd", "film": "W", "fit": 1}, "method": "One abrupt interface between two stoichiometric slabs in vacuum, at 0 K, with the film strained to the substrate. Indices are on the axes of each space group's standard setting. Each crystal was relaxed beforehand in r²SCAN+rVV10 in VASP. The learned potential PET-MAD ranked its faces and endings, and with D3 chose the arrangement, and but for magnetic metals and some other magnets set the film's thinning and inner displacements and each slab's far face, which DFT holds as they are. r²SCAN+rVV10 in our DFT code (PAW, 480 eV, dipole correction) relaxed up to 6 Å on each side of the interface, and the same atoms of each slab alone, for up to three pairs of endings. The values are those of the pair with the highest work of separation less the cost of its two cuts, which is the potential's less what the bare slabs gain in DFT.", "check_against_measurements": {"summary": "The works were compared with published values for 30 pairs. The 6 pairs of solid elements, whose values rest on estimated surface energies, were 0.27 J/m² off (root mean square), but the 24 of a metal on a carbide, nitride or boride, mostly measured as liquid drops and then raised by 28% (the median by which the solid metals' calculated surface energies exceed their liquids' measured surface tensions), were 1.3 J/m² too high on average, and their differences hardly beat predicting none (1.15 against 1.26 J/m²). The work functions of 41 faces, nearly all of elements, were 0.31 eV off, and 0.11 eV too low on average. Works between other compounds, and the distance, are unchecked. About a fifth of the library was added after this comparison: most of its magnets, ordered alloys and semimetals, every crystal of over 24 atoms, and those with Pr, Nd or a noble gas.", "properties": {"work of separation": {"bar": "missed, with an error in a change of 1.18 J/m², against a bar of 0.45 and 1.44 for predicting no change", "least_change_taken_as_resolved": "1.45 J/m²"}, "contact potential": {"bar": "missed, with an error in a change of 0.41 eV, against a bar of 0.30 and 0.82 for predicting no change", "least_change_taken_as_resolved": "0.45 eV"}}}, "warnings": ["Nothing tests how far the two crystals would react in time, or whether this interface could be grown. Other faces, endings or oxygen contents can give very different values."], "caution": "Some of these results are doubtful; see the notes after them.", "substrate": {"formula": "Cd", "space_group": "P6_3/mmc", "lattice_lengths_A": [2.981, 2.981, 5.549], "face": "(0001)", "cells_in_the_ending": 1, "outer_planes_before_relaxing": "Cd, Cd at 2.8 Å", "bare_work_function_eV": 3.96}, "film": {"formula": "W", "space_group": "Im-3m", "lattice_lengths_A": [3.159, 3.159, 3.159], "face": "(111)", "cells_in_the_ending": 1, "outer_planes_before_relaxing": "W, W at 0.9 Å, W at 1.8 Å, W at 2.7 Å", "note": "The lattice lengths are the unstrained crystal's, and the bare levels the strained film's.", "bare_work_function_eV": 4.26}, "fit": "4 cells of W(111) on 9 of Cd(0001), with [1-10] along [11-20], in 69.3 Å² and 97 atoms; the film is strained by +0.1% and +0.1% in the plane and +0.1% along its normal", "values": {"work_of_separation_J_per_m2": 2.76, "shortest_distance_across_A": 2.82, "contact_potential_eV": 0.29}, "standard_errors": {}, "definitions": {"work_of_separation_J_per_m2": "The energy to part the interface into two relaxed slabs, with the film still strained.", "shortest_distance_across_A": "The shortest distance between an atom of the substrate and one of the film.", "contact_potential_eV": "The film's work function less the substrate's, on the bare faces that join."}, "search": ["the learned potential PET-MAD, with D3's dispersion, relaxed 32 placings, and has a work of separation of 2.87 J/m² for this one", "Cd ends, before relaxing and in one cell of its face, in Cd, Cd at 2.8 Å"], "other_endings": [], "bonding": "shortest distance across 2.82 Å (W–Cd, the film's atom first); contacts within 1.17 times their covalent radii and 0.7 Å of both atoms' shortest: W–Cd 49.1 per nm² at 2.82–3.30 Å", "structure": {"cell_A": [[8.943, 0.0, 0.0], [-4.471, 7.745, 0.0], [0.0, 0.0, 38.4]], "symbols": "Cd Cd Cd Cd Cd Cd Cd Cd Cd Cd Cd Cd Cd Cd Cd Cd Cd Cd Cd Cd Cd Cd Cd Cd Cd Cd Cd Cd Cd Cd Cd Cd Cd Cd Cd Cd Cd Cd Cd Cd Cd Cd Cd Cd Cd W W W W W W W W W W W W W W W W W W W W W W W W W W W W W W W W W W W W W W W W W W W W W W W W W W W W", "substrate_atoms": 45, "positions_from_the_learned_potential_A": [[1.49, 0.86, 7.33], [-0.0, 1.72, 10.14], [1.49, 0.86, 12.86], [0.11, 1.96, 15.58], [1.98, 1.47, 19.28], [-0.0, 3.44, 7.33], [-1.49, 4.3, 10.14], [-0.0, 3.44, 12.86], [-1.36, 4.37, 15.5], [-0.24, 3.51, 18.42], [-1.5, 6.02, 7.33], [-2.98, 6.89, 10.14], [-1.49, 6.02, 12.86], [-2.99, 6.9, 15.61], [4.26, 0.98, 17.71], [4.47, 0.86, 7.33], [2.98, 1.72, 10.14], [4.47, 0.86, 12.86], [2.94, 1.78, 15.31], [6.56, 1.41, 19.29], [2.98, 3.44, 7.33], [1.49, 4.3, 10.14], [2.98, 3.44, 12.86], [2.47, 3.76, 17.4], [4.21, 5.32, 19.27], [1.49, 6.02, 7.33], [-0.0, 6.89, 10.14], [1.49, 6.02, 12.86], [0.02, 6.8, 15.55], [1.37, 6.27, 18.41], [7.45, 0.86, 7.33], [5.96, 1.72, 10.14], [7.45, 0.86, 12.86], [6.08, 1.68, 15.46], [8.74, 0.13, 17.75], [5.96, 3.44, 7.33], [4.47, 4.3, 10.14], [5.96, 3.44, 12.86], [4.4, 4.34, 15.31], [5.83, 3.63, 17.68], [4.47, 6.02, 7.33], [2.98, 6.89, 10.14], [4.47, 6.02, 12.86], [2.85, 6.71, 15.56], [-1.87, 6.29, 18.42], [4.25, 0.16, 31.07], [-0.22, 5.32, 30.34], [2.02, 6.61, 29.56], [8.72, 0.16, 28.59], [-0.22, 5.32, 27.67], [2.01, 6.61, 26.76], [4.25, 0.16, 25.84], [-0.22, 5.32, 24.92], [2.01, 6.61, 24.04], [4.25, 0.17, 23.1], [-0.22, 5.32, 22.19], [2.01, 6.62, 21.29], [4.24, 0.09, 20.51], [8.72, 0.16, 31.07], [4.25, 5.32, 30.34], [-2.46, 6.61, 29.56], [4.25, 0.16, 28.59], [4.25, 5.32, 27.67], [-2.46, 6.61, 26.76], [8.72, 0.16, 25.84], [4.25, 5.32, 24.93], [-2.46, 6.61, 24.04], [8.72, 0.16, 23.14], [4.24, 5.3, 22.21], [-2.46, 6.61, 21.31], [8.73, 0.14, 20.6], [2.02, 4.03, 31.07], [2.02, 1.45, 30.34], [4.25, 2.74, 29.56], [6.49, 4.03, 28.59], [2.01, 1.45, 27.67], [4.25, 2.74, 26.76], [2.01, 4.03, 25.84], [2.02, 1.46, 24.93], [4.24, 2.74, 24.0], [2.01, 4.03, 23.09], [2.02, 1.46, 22.22], [4.24, 2.75, 21.19], [1.92, 4.08, 20.48], [6.49, 4.03, 31.07], [6.49, 1.45, 30.34], [-0.22, 2.74, 29.56], [2.02, 4.03, 28.59], [6.49, 1.45, 27.67], [-0.22, 2.74, 26.76], [6.48, 4.03, 25.84], [6.48, 1.45, 24.93], [-0.22, 2.75, 24.03], [6.48, 4.03, 23.1], [6.47, 1.46, 22.22], [-0.23, 2.73, 21.29], [6.54, 4.08, 20.51]], "relaxed_positions_A": [[1.49, 0.86, 7.33], [-0.0, 1.72, 10.14], [1.49, 0.86, 12.86], [0.11, 1.9, 15.51], [1.98, 1.47, 19.28], [-0.0, 3.44, 7.33], [-1.49, 4.3, 10.14], [0.0, 3.44, 12.86], [-1.35, 4.33, 15.52], [-0.23, 3.43, 18.42], [-1.5, 6.02, 7.33], [-2.98, 6.89, 10.14], [-1.49, 6.02, 12.86], [-2.98, 6.89, 15.57], [4.28, 0.94, 17.72], [4.47, 0.86, 7.33], [2.98, 1.72, 10.14], [4.47, 0.86, 12.86], [2.94, 1.76, 15.35], [6.54, 1.41, 19.33], [2.98, 3.44, 7.33], [1.49, 4.3, 10.14], [2.98, 3.44, 12.86], [2.54, 3.72, 17.48], [4.21, 5.32, 19.28], [1.49, 6.02, 7.33], [-0.0, 6.89, 10.14], [1.49, 6.02, 12.86], [0.06, 6.77, 15.54], [1.41, 6.26, 18.42], [7.45, 0.86, 7.33], [5.96, 1.72, 10.14], [7.45, 0.86, 12.86], [6.09, 1.66, 15.47], [8.75, 0.13, 17.75], [5.96, 3.44, 7.33], [4.47, 4.3, 10.14], [5.96, 3.44, 12.86], [4.42, 4.33, 15.34], [5.83, 3.61, 17.71], [4.47, 6.02, 7.33], [2.98, 6.89, 10.14], [4.47, 6.02, 12.86], [2.89, 6.72, 15.51], [-1.87, 6.27, 18.45], [4.25, 0.15, 31.07], [-0.22, 5.32, 30.34], [2.01, 6.6, 29.56], [8.72, 0.15, 28.58], [-0.22, 5.32, 27.67], [2.01, 6.61, 26.76], [4.25, 0.16, 25.84], [-0.22, 5.32, 24.91], [2.01, 6.61, 24.02], [4.25, 0.16, 23.09], [-0.22, 5.32, 22.2], [2.01, 6.61, 21.29], [4.24, 0.07, 20.5], [8.72, 0.15, 31.07], [4.25, 5.32, 30.34], [-2.46, 6.6, 29.56], [4.25, 0.15, 28.58], [4.25, 5.32, 27.67], [-2.46, 6.61, 26.76], [8.72, 0.16, 25.84], [4.25, 5.31, 24.92], [-2.46, 6.61, 24.02], [8.72, 0.16, 23.13], [4.25, 5.32, 22.22], [-2.46, 6.61, 21.3], [8.74, 0.14, 20.56], [2.02, 4.03, 31.07], [2.02, 1.44, 30.34], [4.25, 2.73, 29.56], [6.49, 4.03, 28.58], [2.01, 1.45, 27.67], [4.25, 2.74, 26.76], [2.01, 4.03, 25.84], [2.02, 1.45, 24.92], [4.24, 2.74, 23.99], [2.01, 4.03, 23.08], [2.01, 1.45, 22.22], [4.24, 2.74, 21.2], [1.93, 4.07, 20.49], [6.49, 4.03, 31.07], [6.49, 1.44, 30.34], [-0.22, 2.73, 29.56], [2.01, 4.03, 28.58], [6.48, 1.45, 27.67], [-0.22, 2.74, 26.76], [6.48, 4.03, 25.84], [6.48, 1.45, 24.92], [-0.22, 2.74, 24.02], [6.48, 4.03, 23.09], [6.47, 1.45, 22.23], [-0.23, 2.74, 21.29], [6.56, 4.08, 20.5]], "largest_force_eV_per_A": 0.038}, "notes_on_the_results": {"warnings": ["The joined cell has rearranged, moving an atom of Cd in Cd by 3.0 Å, and another search could end elsewhere."]}, "run_times": ["structure search with the learned potential PET-MAD and D3 (97 atoms): 196 s on 16 vCPUs (AMD EPYC).", "r²SCAN+rVV10 relaxation of a slab in our DFT code, 3 runs (45 to 97 atoms): 29 to 133 s each on 16 vCPUs (AMD EPYC).", "r²SCAN+rVV10 single point of a slab in our DFT code, 3 runs (45 to 97 atoms): 26 to 214 s each on 16 vCPUs (AMD EPYC, Intel Xeon)."]}